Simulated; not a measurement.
{"material": "amorphous Ge₄₈Sn₁₃Te₂₃Se₁₆", "nominal_atomic_percent": {"Ge": 48.0, "Se": 16.0, "Sn": 13.0, "Te": 23.0}, "how_its_cells_were_made": "A learned potential (a NEP) cooled 6 melts of about 100 atoms (starting temperature 1200 K) at 0.7 K/ps, under 0.3 GPa, and another, PET-MAD, annealed them. VASP, in r²SCAN+rVV10 without spin, then relaxed each glass's atoms and volume at 0 K. The melts were cooled under a load, which was chosen to bring six trial glasses near their measured densities. So fast a quench leaves more disorder than a real glass has, and the composition may really crystallise or unmix.", "cell": "Number 3 of 6. One cell's values scatter about the glass's.", "atoms_in_the_cell": {"Ge": 48, "Se": 16, "Sn": 13, "Te": 23}, "structure": {"method": "A learned potential's quench, last relaxed in r²SCAN+rVV10 by our DFT code.", "cubic_cell_side_angstrom": 14.182, "positions_angstrom": {"Ge": [[13.02, 5.52, 1.84], [8.24, 5.95, 12.84], [2.5, 7.32, 0.34], [7.26, 3.89, 3.58], [3.78, 7.48, 2.52], [3.72, 11.26, 0.07], [6.36, 1.6, 3.67], [9.49, 6.51, 6.06], [2.01, 10.03, 11.22], [4.03, 11.36, 10.69], [2.08, 9.01, 8.89], [7.03, 12.16, 3.03], [9.82, 11.96, 0.49], [0.43, 9.46, 7.0], [11.17, 7.14, 1.4], [4.75, 5.96, 8.68], [0.19, 3.36, 13.18], [6.12, 7.88, 9.54], [8.0, 0.18, 2.55], [11.81, 6.9, 5.2], [2.22, 5.4, 10.95], [8.46, 10.52, 1.94], [1.18, 4.09, 5.17], [11.35, 2.05, 6.6], [13.83, 1.22, 12.06], [4.64, 11.71, 2.45], [13.93, 9.32, 2.55], [10.43, 0.62, 3.1], [6.5, 2.1, 9.5], [12.76, 3.32, 0.85], [11.32, 11.85, 12.66], [1.46, 13.75, 12.07], [13.88, 3.44, 8.48], [13.66, 1.18, 9.61], [4.53, 3.46, 8.77], [13.38, 7.28, 7.06], [9.88, 9.99, 3.9], [0.8, 5.4, 7.33], [1.87, 9.58, 13.72], [3.38, 13.46, 3.81], [13.77, 10.47, 0.32], [2.38, 6.56, 8.77], [9.57, 7.36, 8.44], [11.75, 8.53, 3.35], [0.72, 7.09, 2.05], [7.95, 2.0, 11.57], [7.64, 4.81, 5.88], [5.67, 11.33, 12.55]], "Se": [[11.64, 4.33, 8.01], [6.77, 9.07, 1.01], [2.03, 6.79, 4.13], [5.1, 8.07, 11.79], [6.83, 11.68, 5.38], [8.4, 13.94, 0.22], [2.59, 3.12, 10.11], [10.03, 14.14, 5.45], [12.04, 0.18, 13.32], [2.5, 3.19, 13.77], [11.2, 12.47, 2.48], [14.1, 5.17, 11.62], [9.48, 4.24, 2.74], [2.35, 13.33, 0.04], [1.11, 12.74, 4.04], [8.76, 9.57, 8.5]], "Sn": [[6.83, 13.72, 12.04], [4.04, 5.55, 13.0], [1.37, 10.1, 4.5], [7.51, 9.18, 12.55], [10.0, 2.78, 0.32], [2.23, 3.67, 2.3], [9.53, 11.53, 6.17], [11.17, 10.49, 9.44], [8.39, 6.66, 1.62], [0.97, 13.33, 8.31], [7.01, 0.22, 6.05], [10.08, 3.32, 10.09], [13.66, 13.2, 1.23]], "Te": [[8.08, 8.04, 4.45], [12.71, 4.61, 4.31], [6.9, 3.6, 13.34], [12.07, 7.58, 9.37], [10.73, 5.01, 12.68], [4.13, 1.31, 2.21], [12.77, 11.33, 7.04], [4.23, 9.67, 4.09], [8.2, 2.8, 7.5], [3.94, 0.02, 6.32], [6.56, 13.7, 8.96], [0.04, 1.75, 6.34], [3.38, 13.94, 10.31], [11.91, 8.74, 13.59], [8.04, 5.83, 9.99], [0.06, 11.79, 10.95], [14.1, 1.79, 2.53], [4.16, 2.94, 6.14], [11.18, 0.6, 9.0], [4.35, 10.26, 8.29], [5.27, 6.01, 6.11], [5.44, 5.36, 2.19], [9.15, 12.27, 11.15]]}}, "density": {"method": "The volume that VASP's r²SCAN+rVV10 gave after the learned potential's quench.", "known_error": "It was about 4% under the measured density in 32 chalcogenide glasses and films.", "g_per_cm3": 5.37}, "thermal_conductivity": {"method": "Calculated by the harmonic theory of Allen and Feldman, in r²SCAN+rVV10 without spin, by our plane-wave PAW DFT code. That relaxed the cell's atoms again at its volume, to 0.003 eV/Å, and found its force constants by perturbation theory, at 300 eV and Γ. They were interpolated to 4×4×4 wavevectors. The long-ranged forces of the Born charges are left out in this cell, where the filled and empty levels at that k-point, which may be a defect's, lie within 0.5 eV, and the levels there are smeared by 0.05 eV. A mode's diffusivity sums its couplings to the others by the heat flux, and we gave that sum's delta function a Gaussian's standard deviation of 0.38 meV, which is four spacings of the lower half of the modes. The modes have Bose–Einstein statistics, and the structure is frozen at every temperature. Anharmonicity, the long free paths of sound waves, any electrons' heat and a film's interfaces are left out.", "known_error": "It usually reads low, and it failed its check on changes. For about 35 chalcogenide glasses and films at room temperature, it gave a median of about 0.75 of the measured value, and 0.6 to 1.15 for eight in ten. Most bulk selenides read about 0.7, as did Ge₂Sb₂Te₅, the best-measured film, while one laboratory's films and two Te-rich glasses mostly read high. It followed the changes among bulk Ge–Ga–Se glasses, but among like tellurides it did worse than assuming none. Other temperatures are unchecked, and many such glasses soften or crystallise below 600 K.", "at_300_k_w_per_m_k": 0.191, "along_x_y_and_z_at_300_k_w_per_m_k": [0.181, 0.193, 0.199], "by_temperature_w_per_m_k": {"100 K": 0.173, "150 K": 0.184, "200 K": 0.188, "250 K": 0.19, "300 K": 0.191, "400 K": 0.192, "500 K": 0.193, "600 K": 0.193}}, "run_times": ["r²SCAN+rVV10 relaxation, perturbation theory and Allen–Feldman sums in our DFT code (100 atoms): 858 s on 16 vCPUs (AMD EPYC)."]}